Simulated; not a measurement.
{"formula": "Fe3B0.5C0.5", "space_group": "Pnma", "property": "random alloy", "of": {"alloy": "Fe3B1-xCx", "x": 0.5}, "method": {"name": "r²SCAN on a special quasirandom cell of 64 atoms, at 0 K and without the entropy of mixing", "program": "The DFT code, and icet 4.0 for the arrangement", "known_error": "We have no test on such alloys, and in our tests on eight alloys of two metals, the mixing energy missed the measured or fitted one by 17 meV per atom on average, and by 48 in Cu–Au."}, "notes": ["In our tests on metals, r²SCAN made strong magnets' moments 14% too large on average, and gave moments to many that have no magnetic order, which can also shift a mixing energy.", "The distances are means over each shared site's 8 nearest atoms.", "r²SCAN puts the magnetic metals Cr, Fe and Co too low in energy beside many of their compounds, so one that has been made can seem unstable, most of all where that element is among its competing phases. In our tests, the formation energies of CoSb, Co₂P, Zr₂Co, HfCo₂, FeGe, FeSi and Cr₃Si lay about 0.1 to 0.2 eV per atom above measured ones, but those of Pt's alloys with Cr or Fe (CrPt₃, FePt, FePt₃ and Fe₃Pt) lay about as far below."], "structure": {"cell": {"a": 5.332, "b": 6.562, "c": 4.479}, "sites": [["Fe", "4c", 0.0295, 0.25, 0.1377], ["Fe", "8d", 0.1746, 0.0579, 0.6535], [{"B": 0.5, "C": 0.5}, "4c", 0.379, 0.25, 0.9324]], "relaxed_in": "r²SCAN", "starting_structure": "one between the relaxed Fe3B and Fe3C, both begun in the structure of Fe3B, which is a calculated one from the Materials Project"}, "values": {"mixing_energy_meV_per_atom": 8.7, "interaction_parameter_eV_per_shared_site": 0.139, "formation_energy_eV_per_atom": 0.007, "net_spin_moment_μB_per_atom": 1.79, "mean_sizes_of_spin_moments_in_atomic_spheres_μB": {"Fe": 2.44, "B": 0.2, "C": 0.17}, "density_g_per_cm3": 7.59, "volume_Å3_per_atom": 9.79, "volume_above_vegards_law_percent": 0.1, "mean_nearest_neighbour_distances_Å": {"Fe–B": 2.14, "Fe–C": 2.11}}, "ground_state": {"method": "r²SCAN", "program": "dft", "energy_above_hull_meV_per_atom": 98}, "notes_on_the_results": {"notes": ["Among measured and predicted phases the hull is of Fe, Fe2B (I4/mcm) and C, and lies 89 meV per atom below the end members in this structure, from which the mixing energy is taken.", "The mixing energy takes the end members on the cell's own k-points, and would be 8.7 meV per atom with them on their usual meshes. In our tests on small cells of metals, the k-points left errors of up to 4 meV per atom in the mixing energy.", "The cell's spins were started in the ferromagnetic order that was found for Fe3B, but any on C as they lie in Fe3C. No other start was tried, so a lower state may exist, and a real alloy's spins may be disordered. The mixing energy is taken from each end member's own lowest state, which for Fe3C is ferromagnetic.", "Of its spins, 4 of the 4 on B ended against the net moment, and none had turned over.", "The structure is the supercell's average, in Fe3B's symmetry, and the atoms lie up to 0.15 Å from its sites. A learned potential took the relaxation's first steps, and DFT finished it.", "The formation energy is relative to ferromagnetic bcc Fe, α-rhombohedral B and graphite.", "Another structure of this formula, one from the Materials Project in space group Pmc2_1, lies 1 meV per atom below the crystal, which counts as a tie, and has nearly the same volume."]}, "run_times": {"this_property": ["r²SCAN single point, 2 runs (16 atoms): 8 s (280 k-points, light settings) and 10 s (72 k-points, spin-polarised) on 4 vCPUs (AMD EPYC).", "r²SCAN single point, 17 runs (16 atoms, spin-polarised): from 7 s (240 k-points, light settings) to 54 s (560 k-points) on 16 vCPUs, summing to 5.0 min.", "r²SCAN relaxation, 4 runs (16 atoms, 240 k-points, spin-polarised): from 17 s (8 steps) to 49 s (11 steps) on 16 vCPUs, summing to 2.1 min.", "r²SCAN single point with band energies (16 atoms, 560 k-points, bands at 246 k-points, spin-polarised): 24 s on 16 vCPUs (AMD EPYC).", "The learned potential PET-OMat, first guess at the structure, which DFT may not use (16 atoms): 9 s on 4 vCPUs (AMD EPYC).", "r²SCAN single point, 3 runs (16 atoms): from 18 s (280 k-points, light settings) to 22 s (72 k-points, spin-polarised) on 4 vCPUs (Intel Xeon), summing to 62 s.", "r²SCAN single point, 26 runs (spin-polarised): from 7 s (16 atoms, 240 k-points, light settings) to 5.6 min (64 atoms, 150 k-points) on 16 vCPUs, summing to 16 min.", "r²SCAN relaxation, 9 runs (spin-polarised): from 12 s (16 atoms, 96 k-points, 2 steps) to 8.2 min (64 atoms, 80 k-points, 6 steps) on 16 vCPUs, summing to 12 min.", "r²SCAN single point with band energies (16 atoms, 560 k-points, bands at 250 k-points, spin-polarised): 32 s on 16 vCPUs (AMD EPYC).", "The learned potential PET-OMat, relaxations of the shaken end members, with the choice of their supercell (64 atoms): 42 s on 4 vCPUs (AMD EPYC).", "icet and the learned potential PET-OMat, search for a special quasirandom structure, and its relaxation to start DFT from (64 atoms): 50 s on 4 vCPUs (AMD EPYC).", "r²SCAN relaxation, unconverged (64 atoms, 80 k-points, spin-polarised, 6 steps): 7.7 min on 16 vCPUs (AMD EPYC).", "Together these used 12 vCPU-hours.", "Its runs, timed or not, include those on its pure end members."]}}